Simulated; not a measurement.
{"formula": "KPbBr3", "space_group": "Cmcm", "property": "refractive index and optical absorption", "method": {"name": "r²SCAN with spin–orbit coupling, by independent particles, with the shift that would give HSE06's gap without the coupling, and without excitons, local fields or phonons", "program": "dft", "known_error": "In our tests it missed 15 measured gaps of compounds of Tl, Pb or Bi by 0.4 eV on average, mostly too low, and eight refractive indices were 4% too high."}, "notes": ["Each transition is smeared by 0.1 eV, which limits how well an onset is placed.", "If this is a halide perovskite, its gap with the coupling is far too narrow: in our tests by 0.5 eV with germanium, and in static cubic cells by 1.1 to 2.1 with tin and 1.5 with lead.", "The remaining notes are on the crystal's structure and ground state.", "Without spin–orbit coupling, the gap in r²SCAN+rVV10 of a halide of Tl or Pb is typically about 10% too narrow.", "With spin–orbit coupling a gap in r²SCAN+rVV10 is usually too narrow, so it needn't be nearer the real one than the gap without."], "caution": "The crystal's structure or ground state is in some doubt; see the notes after the results.", "values": {"refractive_index_at_long_wavelengths": 2.06, "electronic_permittivity": 4.24, "refractive_index_at_589_nm": 2.18, "refractive_index_at_589_nm_by_polarisation": {"along a": 2.18, "along b": 2.15, "along c": 2.21}, "birefringence_at_long_wavelengths": 0.033, "birefringence_at_589_nm": 0.066, "abbe_number": 10, "onset_of_direct_absorption_at_1_per_μm_eV": 2.97, "onset_above_band_gap_eV": 0.14, "onset_of_direct_absorption_at_10_per_μm_eV": 3.37, "direct_absorption_at_589_nm_per_μm": 0, "efficiency_of_an_ideal_solar_cell_0.5_μm_thick_by_direct_absorption_percent": 4.8}, "structure": {"cell": {"a": 4.353, "b": 14.136, "c": 11.014}, "sites": [["K", "4c", 0, 0.2489, 0.25], ["Pb", "4a", 0, 0, 0], ["Br", "4c", 0, 0.9188, 0.25], ["Br", "8f", 0, 0.3571, 0.5596]], "relaxed_in": "r²SCAN+rVV10", "starting_structure": "a calculated one, made by putting other elements into a structure from the Materials Project or the Crystallography Open Database and relaxing it with the learned potential PET-OMat"}, "ground_state": {"method": "r²SCAN+rVV10", "program": "dft", "energy_above_hull_meV_per_atom": 10, "magnetic_order": "none"}, "notes_on_the_results": {"notes": ["Every transition is moved up by 0.39 eV, which without the coupling would make the least direct gap 3.70 eV, as in HSE06. The coupling narrows r²SCAN's least direct gap by 0.79 eV, to 2.52 eV, which the shift makes 2.90 eV. It narrows r²SCAN's band gap by 0.78 eV, and the same change turns the 3.60 eV in HSE06 into 2.82 eV.", "Some polarisation reaches 1 per μm at 2.91 eV, and at 3.14 eV all of them do, a spread of 0.22 eV. By axis, it is first reached at 3.14 eV along a, 3.00 eV along b and 2.91 eV along c.", "Up to 10 eV, the mean ε₂, smoothed by 0.1 eV, has peaks of 5.1 at 4.9 eV and 4.9 at 6.3 eV.", "Sunlight (AM1.5G) offers 2.9 mA/cm² above the band gap of 2.82 eV, of which a film 500 nm thick on a mirror, with no reflection at its front, absorbs 2.1 by direct transitions. With only the radiative loss of a perfect absorber with that gap, a film's efficiency would be 4.8%.", "Without the coupling, by the same functional and shift, absorption would reach 1 per μm at 3.78 eV, which is 0.18 eV above its band gap of 3.60 eV; the spread between polarisations would be 0.50 eV; the index at 589 nm would be 2.10; the Abbe number would be 16.2; a film's efficiency would be 0.4%.", "The remaining notes are on the crystal's structure and ground state.", "Another structure of this formula, one built by analogy in space group Pnma, lies 7 meV per atom below the crystal."]}, "run_times": {"this_property": ["r²SCAN single point, 2 runs (10 atoms): 9 s (24 k-points) and 22 s (108 k-points) on 4 vCPUs (Intel Xeon).", "r²SCAN single point with band energies, 3 runs (10 atoms, 24 k-points): from 12 s (bands at 7 k-points) to 22 s (bands at 54 k-points) on 4 vCPUs (Intel Xeon), summing to 47 s.", "HSE06 single point with band energies (10 atoms, 24 k-points, bands at 4 k-points): 17 s on 16 vCPUs (AMD EPYC).", "r²SCAN+SOC single point with band energies (10 atoms, 24 k-points, with a search for the band edges over many further k-points): 18 s on 16 vCPUs (Intel Xeon).", "r²SCAN+SOC single point with independent-particle optics (10 atoms, 96 k-points, 2,592-point k-mesh for the optics, 206 bands): 11 min on 16 vCPUs (Intel Xeon).", "r²SCAN single point with independent-particle optics (10 atoms, 96 k-points, 2,592-point k-mesh for the optics, 103 bands): 1.7 min on 16 vCPUs (Intel Xeon).", "r²SCAN single point with independent-particle optics (10 atoms, 81 k-points, 103 bands, k·p interpolation between the k-points): 95 s on 4 vCPUs (Intel Xeon).", "Together these used 3.7 vCPU-hours."]}}